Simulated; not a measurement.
{"material": "amorphous SiO₂/largely crystalline HfO₂ with an oxide layer of 75% Zr and 25% Mg", "family": "dipole layers between amorphous silica and largely crystalline hafnia", "design": {"dopant": "Mg", "codopant": "Zr", "share": 75}, "added_cations_1e14_per_cm2": {"Mg": 1.81, "Zr": 5.44}, "method": "Learned potentials made this structure. NEP89 quenched the two films, and PET-MAD relaxed them, and then, with every mass set to 25 u, melted the middle of the stack at 5000 K, held it at 3200 K for 4.5 ps, cooled it to 1400 K in 9 ps and then to 100 K, and relaxed it. r²SCAN at 500 eV (PAW, Γ point, dipole correction) then relaxed it for up to 12 steps, towards 0.12 eV/Å. Atoms tagged 0 stayed where the potentials put them, and those tagged 2 moved as one body. The undoped stacks' and crystalline oxides' values were calculated beforehand in the DFT code, with the same PAW files. A threshold shift is the vacuum step of a blank, which is the same stack with a layer of HfO₂, less this stack's.", "check_against_measurements": "This method missed its check: for six elements, differences between mean shifts were 0.32 V off, where 0.25 was allowed and predicting no change gives 0.44. That supports a large change's direction, and not its size. The other quantities are unchecked. No measured shift was compared for Zr.", "limits": "There is no silicon channel, gate metal or fixed charge, and the layer was put at the interface by hand. The potentials have no explicit long-range electrostatics. PET-MAD's energies favour large dipoles more than r²SCAN's do, so it probably exaggerates differences between layers. The slab's free faces can set its gap. The melt's height is fixed by an assumed volume for each oxide, which the added thickness mostly repeats.", "note": "This is one small glass. Its step scatters from glass to glass by 0.6 to 1.2 V, depending on the layer, so only the mean of many is a prediction. A state's shares are as the DFT code divides it among the atoms, and another division would give other shares.", "zero_of_the_shifts": "The blank only adds HfO₂ to HfO₂, which should shift nothing, yet its vacuum step lies 0.26 ± 0.05 V from that of the stack with no layer, for an unknown cause. So the zero of these shifts is unsure by about that much, and those from the blank were mostly more negative than the measured ones. This layer's mean shift is negative from the blank and positive from the stack with no layer, so the calculation doesn't show which way it moves a threshold.", "threshold_shift_of_all_cells_V": {"mean": -0.092, "standard_error": 0.061, "cells": 128, "mean_from_the_stack_with_no_layer": 0.173}, "r2SCAN": {"vacuum_step_hafnia_less_silica_eV": -2.21, "slab_gap_eV": 3.47, "highest_filled_state_shares": {"O": 0.95, "Si": 0.04, "Hf": 0.0, "Zr": 0.0, "Mg": 0.01}, "lowest_empty_state_shares": {"O": 0.39, "Si": 0.0, "Hf": 0.58, "Zr": 0.04, "Mg": 0.0}, "threshold_shift_V": 0.381, "largest_force_left_eV_per_angstrom": 0.107, "dopants": {"Mg": {"effective_coordination_number": 4.31, "oxygen_bond_angstrom": 2.022, "share_of_its_oxygens_on_Si": 0.7, "share_of_its_oxygens_on_Hf": 0.4}, "Zr": {"effective_coordination_number": 5.59, "oxygen_bond_angstrom": 2.093, "share_of_its_oxygens_on_Si": 0.21, "share_of_its_oxygens_on_Hf": 0.79}}, "Si_O_Si_bridges": 43, "oxygens_on_one_Si": 11, "O_O_bonds": 0}, "structure_from_the_learned_potentials": {"cell_angstrom": [10.5, 10.5, 29.0], "elements": "O O Si O O Si O O O O Si Si O Si O O Si Si Si O Si O O O Si Si O O O O Si Si O O O O Si O O O O O Si O Si Si O Si O O O O Si O O O O O O O O Si O Si Si Si O O Si O O O O O Hf O O O O O O Hf Hf Hf Hf O Hf Hf O O O O O O O Hf O Hf O O O O O O Hf O Hf Hf O O Hf O Hf O O O O O Hf Hf Hf O O Hf O O O Hf O O O Hf Hf O O Hf O O O O Hf Hf O O O Zr Mg O O Zr Zr O O O Zr Mg O Zr O O O Zr O O O O", "tags": "1001110011011110011100101001010001101000000101000011000101100111111101012112212121111221111122222121122112221122212211111111222211122122121122221111111111111111111111", "positions_angstrom": [[0.215, 8.084, 12.934], [4.109, 6.675, 7.53], [1.584, 4.051, 8.053], [8.98, 9.925, 12.29], [6.653, 5.645, 11.66], [8.7, 2.532, 11.078], [2.352, 7.379, 5.776], [8.678, 5.124, 7.67], [2.985, 2.278, 10.214], [8.631, 3.534, 9.766], [1.629, 8.667, 6.497], [6.634, 2.849, 13.412], [1.162, 10.371, 12.346], [1.535, 9.042, 9.608], [6.41, 10.137, 12.315], [1.655, 8.47, 8.123], [7.398, 9.168, 8.586], [3.185, 7.032, 11.409], [7.717, 10.317, 11.359], [2.243, 3.246, 12.298], [3.836, 0.393, 6.355], [2.869, 3.189, 7.585], [2.405, 5.165, 14.169], [0.127, 3.354, 7.889], [2.329, 3.584, 13.935], [7.943, 5.652, 6.306], [7.91, 9.407, 5.486], [0.074, 9.074, 10.328], [6.96, 10.434, 7.666], [2.437, 8.118, 10.516], [5.672, 6.67, 7.95], [6.789, 10.482, 6.045], [5.194, 10.15, 5.805], [2.088, 0.074, 9.66], [4.23, 4.594, 18.788], [5.534, 3.272, 6.711], [10.441, 9.343, 11.933], [0.074, 8.82, 6.009], [6.182, 8.06, 8.645], [6.534, 6.389, 6.618], [7.602, 4.289, 5.434], [2.514, 9.981, 6.103], [3.943, 3.288, 6.355], [4.607, 0.342, 10.572], [9.007, 8.393, 6.212], [5.088, 0.591, 12.118], [3.984, 0.674, 7.96], [2.973, 6.073, 6.524], [8.116, 2.613, 7.336], [3.692, 1.853, 5.601], [10.176, 2.085, 11.287], [1.796, 4.324, 9.63], [9.042, 3.619, 8.184], [3.614, 4.779, 5.701], [7.008, 1.477, 5.401], [4.651, 6.885, 10.741], [8.846, 6.849, 5.659], [5.534, 6.897, 13.901], [8.0, 2.993, 12.52], [8.65, 8.45, 7.81], [5.913, 5.393, 8.918], [3.502, 0.92, 9.51], [7.729, 1.268, 10.685], [6.703, 5.891, 13.293], [2.839, 4.048, 10.881], [5.477, 5.497, 10.52], [9.011, 2.011, 15.74], [4.487, 4.237, 10.753], [7.038, 2.917, 6.17], [7.74, 9.318, 10.118], [1.665, 5.462, 7.275], [3.199, 7.736, 12.893], [0.533, 6.004, 23.593], [3.41, 9.895, 17.652], [8.117, 4.311, 19.278], [8.174, 7.746, 21.584], [5.453, 0.75, 21.779], [0.777, 1.025, 17.325], [8.218, 2.494, 23.539], [6.872, 2.628, 19.711], [0.528, 2.504, 23.598], [5.361, 2.844, 18.348], [2.576, 7.975, 19.432], [4.294, 1.201, 15.353], [3.658, 6.529, 14.701], [0.526, 9.507, 23.599], [6.926, 4.245, 23.166], [8.199, 7.72, 19.445], [3.652, 2.831, 14.487], [8.767, 0.608, 17.964], [5.642, 10.046, 15.844], [4.178, 2.36, 19.956], [8.174, 4.243, 21.581], [8.218, 9.491, 23.545], [5.453, 4.25, 21.776], [1.676, 7.756, 23.17], [0.203, 0.752, 21.782], [0.006, 0.799, 19.226], [2.923, 7.761, 21.583], [9.362, 2.325, 19.939], [6.232, 7.676, 16.9], [8.173, 0.742, 21.586], [5.453, 7.753, 21.778], [6.646, 4.222, 17.69], [0.13, 6.111, 17.827], [0.201, 7.755, 21.783], [4.338, 2.501, 22.065], [6.924, 7.746, 23.169], [9.398, 4.295, 17.724], [6.377, 4.394, 13.895], [1.674, 0.755, 23.173], [8.223, 5.99, 23.539], [9.589, 2.5, 22.068], [1.394, 4.288, 17.644], [5.777, 2.498, 23.593], [2.969, 9.506, 23.544], [0.503, 9.266, 15.145], [6.224, 0.863, 17.925], [2.382, 4.144, 19.369], [7.567, 0.684, 19.547], [5.479, 5.965, 17.764], [3.92, 1.92, 17.266], [1.498, 9.873, 19.397], [7.685, 0.612, 16.108], [2.924, 4.253, 21.58], [2.974, 6.005, 23.534], [2.971, 2.508, 23.542], [9.591, 5.999, 22.067], [9.316, 9.689, 19.996], [1.798, 6.063, 19.607], [4.307, 7.422, 18.653], [9.587, 9.502, 22.071], [6.922, 0.745, 23.17], [6.962, 6.11, 19.342], [5.78, 5.999, 23.59], [4.341, 6.002, 22.062], [9.469, 5.946, 19.887], [0.203, 4.25, 21.782], [1.436, 7.791, 17.767], [4.128, 9.612, 19.981], [1.678, 4.253, 23.168], [4.336, 9.502, 22.069], [5.776, 9.498, 23.597], [2.924, 0.759, 21.587], [10.418, 6.398, 15.828], [0.106, 2.878, 16.483], [1.43, 1.595, 11.36], [1.579, 2.182, 19.571], [1.037, 3.048, 14.779], [9.62, 7.77, 14.707], [2.265, 9.372, 13.788], [2.88, 8.192, 15.437], [2.547, 0.269, 15.285], [6.801, 9.248, 19.313], [1.575, 9.598, 16.761], [6.507, 8.344, 15.003], [9.222, 7.586, 17.837], [3.096, 0.764, 19.268], [2.539, 5.592, 11.53], [8.226, 9.328, 15.321], [4.012, 0.129, 13.258], [5.332, 9.217, 17.844], [5.524, 2.131, 12.426], [7.994, 6.725, 13.873], [6.461, 1.86, 14.777], [4.446, 5.577, 16.187]]}, "structure_after_r2SCAN": {"cell_angstrom": [10.5, 10.5, 29.0], "elements": "O O Si O O Si O O O O Si Si O Si O O Si Si Si O Si O O O Si Si O O O O Si Si O O O O Si O O O O O Si O Si Si O Si O O O O Si O O O O O O O O Si O Si Si Si O O Si O O O O O Hf O O O O O O Hf Hf Hf Hf O Hf Hf O O O O O O O Hf O Hf O O O O O O Hf O Hf Hf O O Hf O Hf O O O O O Hf Hf Hf O O Hf O O O Hf O O O Hf Hf O O Hf O O O O Hf Hf O O O Zr Mg O O Zr Zr O O O Zr Mg O Zr O O O Zr O O O O", "tags": "1001110011011110011100101001010001101000000101000011000101100111111101012112212121111221111122222121122112221122212211111111222211122122121122221111111111111111111111", "positions_angstrom": [[0.271, 7.986, 12.868], [4.109, 6.675, 7.53], [1.584, 4.051, 8.053], [9.102, 9.925, 12.265], [6.829, 5.559, 11.59], [8.836, 2.495, 11.016], [2.352, 7.379, 5.776], [8.678, 5.124, 7.67], [3.098, 2.27, 10.174], [8.661, 3.541, 9.765], [1.629, 8.667, 6.497], [6.829, 2.809, 13.352], [1.26, 10.306, 12.349], [1.624, 9.019, 9.611], [6.552, 10.12, 12.283], [1.655, 8.47, 8.123], [7.398, 9.168, 8.586], [3.293, 6.985, 11.353], [7.852, 10.294, 11.319], [2.398, 3.191, 12.244], [3.836, 0.393, 6.355], [2.869, 3.189, 7.585], [2.703, 5.099, 14.068], [0.127, 3.354, 7.889], [2.592, 3.526, 13.849], [7.943, 5.652, 6.306], [7.91, 9.407, 5.486], [0.171, 9.028, 10.326], [6.96, 10.434, 7.666], [2.575, 8.083, 10.458], [5.672, 6.67, 7.95], [6.789, 10.482, 6.045], [5.194, 10.15, 5.805], [2.193, 0.045, 9.729], [4.653, 4.474, 18.567], [5.534, 3.272, 6.711], [10.538, 9.281, 11.926], [0.074, 8.82, 6.009], [6.182, 8.06, 8.645], [6.534, 6.389, 6.618], [7.602, 4.289, 5.434], [2.514, 9.981, 6.103], [3.943, 3.288, 6.355], [4.76, 0.343, 10.5], [9.007, 8.393, 6.212], [5.255, 0.587, 12.029], [3.984, 0.674, 7.96], [2.973, 6.073, 6.524], [8.116, 2.613, 7.336], [3.692, 1.853, 5.601], [10.317, 2.042, 11.139], [1.837, 4.276, 9.627], [9.042, 3.619, 8.184], [3.614, 4.779, 5.701], [7.008, 1.477, 5.401], [4.793, 6.846, 10.785], [8.846, 6.849, 5.659], [5.737, 6.853, 13.748], [8.198, 2.934, 12.485], [8.65, 8.45, 7.81], [5.913, 5.393, 8.918], [3.588, 0.903, 9.505], [7.856, 1.234, 10.631], [6.911, 5.824, 13.212], [2.937, 4.007, 10.828], [5.584, 5.451, 10.522], [9.304, 1.899, 15.489], [4.591, 4.201, 10.774], [7.038, 2.917, 6.17], [7.805, 9.27, 10.109], [1.665, 5.462, 7.275], [3.324, 7.682, 12.833], [0.981, 5.91, 23.334], [3.75, 9.706, 17.481], [8.492, 4.224, 19.043], [8.621, 7.651, 21.326], [5.901, 0.656, 21.521], [1.124, 0.961, 17.157], [8.666, 2.399, 23.28], [7.287, 2.531, 19.459], [0.976, 2.41, 23.339], [5.77, 2.738, 18.112], [2.999, 7.879, 19.202], [4.552, 1.098, 15.199], [3.901, 6.499, 14.596], [0.974, 9.413, 23.341], [7.373, 4.15, 22.907], [8.618, 7.621, 19.156], [3.904, 2.757, 14.402], [9.14, 0.556, 17.745], [5.908, 9.952, 15.649], [4.624, 2.253, 19.728], [8.621, 4.148, 21.322], [8.665, 9.396, 23.286], [5.9, 4.156, 21.517], [2.123, 7.661, 22.912], [0.651, 0.658, 21.523], [0.412, 0.726, 19.039], [3.371, 7.667, 21.325], [9.788, 2.267, 19.702], [6.59, 7.58, 16.668], [8.621, 0.648, 21.327], [5.9, 7.659, 21.519], [7.032, 4.126, 17.438], [0.538, 5.977, 17.596], [0.648, 7.66, 21.525], [4.785, 2.406, 21.806], [7.372, 7.651, 22.91], [9.728, 4.195, 17.484], [6.581, 4.347, 13.85], [2.121, 0.66, 22.915], [8.67, 5.895, 23.28], [10.036, 2.405, 21.809], [1.734, 4.18, 17.469], [6.224, 2.404, 23.334], [3.417, 9.412, 23.285], [0.759, 9.123, 15.075], [6.596, 0.74, 17.717], [2.802, 4.038, 19.14], [7.954, 0.566, 19.315], [5.871, 5.862, 17.519], [4.262, 1.769, 17.138], [1.895, 9.785, 19.172], [7.991, 0.531, 15.923], [3.372, 4.159, 21.321], [3.422, 5.911, 23.276], [3.419, 2.414, 23.283], [10.038, 5.905, 21.808], [9.733, 9.572, 19.731], [2.284, 5.953, 19.42], [4.731, 7.3, 18.467], [10.034, 9.408, 21.812], [7.37, 0.651, 22.912], [7.369, 6.017, 19.121], [6.228, 5.904, 23.331], [4.789, 5.907, 21.803], [9.903, 5.874, 19.612], [0.65, 4.155, 21.523], [1.766, 7.663, 17.618], [4.574, 9.527, 19.738], [2.126, 4.158, 22.91], [4.784, 9.408, 21.81], [6.223, 9.404, 23.338], [3.371, 0.665, 21.328], [10.838, 6.179, 15.613], [0.351, 2.767, 16.308], [1.553, 1.539, 11.339], [2.005, 2.078, 19.389], [1.297, 2.969, 14.648], [9.864, 7.62, 14.705], [2.472, 9.338, 13.696], [3.154, 8.163, 15.339], [2.785, 0.203, 15.194], [7.218, 9.132, 19.066], [1.881, 9.498, 16.649], [6.79, 8.292, 14.769], [9.538, 7.436, 17.475], [3.507, 0.678, 19.038], [2.623, 5.561, 11.456], [8.501, 9.252, 15.181], [4.162, 0.11, 13.141], [5.698, 9.106, 17.635], [5.704, 2.113, 12.368], [8.192, 6.646, 13.832], [6.693, 1.809, 14.696], [4.722, 5.498, 16.03]]}, "run_times": ["melt and quench of 2 cells with the learned potential PET-MAD, 64 runs (166 atoms): 2,265 to 5,915 s each on 4 vCPUs (AMD EPYC, Intel Xeon).", "r²SCAN relaxation, 128 runs (166 atoms): 116 to 1,186 s each on 16 vCPUs (AMD EPYC, Intel Xeon).", "HSE06 single point, 4 runs (166 atoms): 663 to 795 s each on 16 vCPUs (AMD EPYC, Intel Xeon)."]}